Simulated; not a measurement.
{"formula": "La2HgC2", "space_group": "C2/c", "property": "optical response and colour of a metal", "method": {"name": "r²SCAN", "program": "dft", "known_error": "In our tests on 21 metals, its reflectance near 633 nm missed the measured one by 4 percentage points in the median, but by 19 to 28 in copper, TiN and AuAl₂, and in an earlier test by 38 in VN."}, "notes": ["The spectrum is that of independent particles, without local fields or spin–orbit coupling. The free electrons' damping isn't calculated, but taken as 0.1 eV. The transitions between bands are smeared by 0.1 eV, and their lifetimes, which would smooth peaks and dips, are left out.", "A reflectance is a flat surface's at normal incidence, and the colour is that of its mirror reflection in daylight. They and ε are means over polarisations. The film is free-standing and has that mean ε, and the sunlight is AM1.5G. The sphere is far smaller than the wavelength, and a value for a range is a mean over photon energy.", "r²SCAN misplaces the f levels of La, so the transitions from or to them are unreliable.", "The lowest plasmon is taken as the first energy at which ε₁ rises through zero with an ε₂ under 2, or under 5 if that zero is sharp. The strongest peak of energy loss can lie far higher. Over 8 eV ε₁ often grazes zero, so the plasmon can be many eV wide, and another zero could have counted. Its energy hasn't been tested against measurement."], "values": {"unscreened_plasma_energy_of_free_electrons_eV": 2.31, "least_unscreened_plasma_energy_over_polarisations_eV": 2.11, "polarisation_of_plasmon_and_onset": "in the direction in which the crystal conducts best", "lowest_plasmon_eV": 11.28, "interband_onset_eV": null, "reflectance_percent": {"450 nm": 39, "550 nm": 53, "633 nm": 57, "650 nm": 58}, "permittivity_at_633_nm": {"ε1": -5.1, "ε2": 11}, "interband_ε2": {"0.5 eV": 55, "0.75 eV": 37, "1 eV": 28, "1.25 eV": 24, "1.5 eV": 19, "2 eV": 11, "3 eV": 3.9, "5 eV": 6.1}, "plasmonic_quality_−ε1/ε2_at_633_nm": 0.45, "colour_CIELAB": {"L*": 78, "a*": -3, "b*": 14, "C*": 14}, "sunlight_absorbed_by_an_opaque_piece_percent": 45, "daylight_through_a_10_nm_film_percent": 43, "width_of_hyperbolic_range_eV": 0.0, "absorption_of_a_small_sphere_in_water_um2_per_um3": {"400 to 700 nm": 35, "700 to 1350 nm": 6.6}, "mean_interband_ε2_from_800_to_2500_nm": 31}, "structure": {"cell": {"a": 16.604, "b": 4.222, "c": 7.119, "beta": 114.87}, "sites": [["La", "8f", 0.1512, 0.1749, 0.0896], ["Hg", "4e", 0, 0.3809, 0.25], ["C", "8f", 0.2259, 0.3671, 0.5139]], "relaxed_in": "r²SCAN", "starting_structure": "a calculated one from the Alexandria database"}, "ground_state": {"method": "r²SCAN", "program": "dft", "energy_above_hull_meV_per_atom": 0, "magnetic_order": "none"}, "notes_on_the_results": {"notes": ["The free electrons' plasma energy is 2.31 eV (2.4 at 6° from c, 2.4 along b and 2.1 nearly perpendicular to the bc plane). The plasmon is given for light polarised in the direction in which the crystal conducts best. That polarisation's ε₁ first rises through zero at 2.97 eV, but with an ε₂ of 3.6 that is too damped to count as a plasmon. With such a loss a zero counts only if its width is under a fifth of its energy, and this one's width is 1.08 eV. The lowest zero that is sharp, or has little loss, is the plasmon at 11.28 eV.", "Up to 8 eV, the mean ε₂ of the transitions between bands has a local peak of 7.0 at 4.6 eV. For light polarised in the direction in which the crystal conducts best, the ε₂ of the transitions between bands is already over 1 at 0.3 eV, the lowest energy that is looked at, so no onset is given. A clear window, in which it stays under 1 just above the plasmon, is looked for only where the plasmon lies under 5 eV.", "At 633 nm, by axis, ε is −7.3 + 9.1i along b, −5.1 + 12i at 48° from a and −2.9 + 13i at 23° from c. Depending on the polarisation, the reflectance runs from 52 to 62%, a contrast of 10 points.", "Between 0.5 and 5 eV, a small sphere of it in water absorbs with its most prominent peak at 2.72 eV, where its cross-section for each volume is 57 μm² per μm³ and ε is −2.3 + 4.2i for the polarisation that absorbs most. The sphere's plasmon needs ε₁ near −3.5 and a small ε₂.", "From 4.75 eV to 5.90 eV, ε₁ is negative for one polarisation and positive for another, and that is the widest of several such stretches. But to count as hyperbolic it has to be larger in size than ε₂ in both, and no such range is 0.05 eV wide. Within that stretch it comes nearest at 5.59 eV, where ε is −1.1 + 6.1i perpendicular to the bc plane and 1.1 + 6.1i along c."]}, "run_times": {"this_property": ["r²SCAN single point with independent-particle optics (10 atoms, 240 k-points, 60-point k-mesh for the optics, 163 bands, k·p interpolation between the k-points): 2.6 min on 4 vCPUs (Intel Xeon)."]}}